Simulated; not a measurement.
{"formula": "CuBSeS", "space_group": "Cc", "property": "elastic stiffness", "method": {"name": "r²SCAN, from the stresses under strains of about 1% with the atoms relaxed, at 0 K", "program": "dft", "known_error": "In our tests of r²SCAN on semiconductors and insulators without moments, the bulk modulus was typically 6% from the measured one (167 crystals), and the shear modulus 4%, mostly too high (57)."}, "notes": ["The constants are the independent ones, in Voigt's notation, with x along a and y in the plane of a and b.", "The first three moduli are a polycrystal's, as Hill's means of Reuss's and Voigt's bounds, and they give the sound speeds and the Debye temperature. The hydrostatic bulk modulus is a single crystal's, in the limit of zero pressure. The minimum conductivity is Cahill's estimate of what vibrations alone would carry in the same solid fully disordered, at high temperature, and isn't the crystal's.", "An elastically stable crystal can still have unstable vibrations.", "The remaining notes are on the crystal's structure and ground state.", "r²SCAN puts Cu's and Ag's filled d levels too high, so such a compound's gap is typically 0.6 to 1.1 eV too narrow, and can close."], "structure": {"cell": {"a": 7.272, "b": 7.272, "c": 5.846, "beta": 127.08}, "sites": [["Cu", "4a", 0, 0.137, 0], ["B", "4a", 0.0228, 0.385, 0.5011], ["Se", "4a", 0.165, 0.1479, 0.7502], ["S", "4a", 0.1161, 0.4019, 0.2516]], "relaxed_in": "r²SCAN", "starting_structure": "a calculated one from the Open Quantum Materials Database"}, "values": {"bulk_modulus_GPa": 109, "shear_modulus_GPa": 60.6, "young_modulus_GPa": 154, "poisson_ratio": 0.27, "elastically_stable": true, "elastic_constants_GPa": {"C11": 205, "C12": 41.9, "C13": 84.1, "C22": 202, "C23": 84.4, "C33": 157, "C44": 78.6, "C55": 77.4, "C66": 45.6, "C15": -7.2, "C25": 4.9, "C35": -2.5, "C46": -1.6}, "density_g_per_cm3": 4.99, "hydrostatic_bulk_modulus_GPa": 109, "bulk_modulus_bounds_GPa": [109, 109], "shear_modulus_bounds_GPa": [57.4, 63.9], "universal_anisotropy_index": 0.57, "bulk_over_shear_modulus": 1.8, "young_moduli_along_x_y_z_GPa": [160, 156, 98.9], "linear_compressibilities_along_x_y_z_per_TPa": [2.96, 3.01, 3.17], "longitudinal_sound_speed_km_per_s": 6.17, "transverse_sound_speed_km_per_s": 3.48, "mean_sound_speed_km_per_s": 3.88, "debye_temperature_K": 464, "minimum_lattice_thermal_conductivity_W_per_m_K": 1.2}, "ground_state": {"method": "r²SCAN", "program": "dft", "energy_above_hull_meV_per_atom": 35, "magnetic_order": "none"}, "run_times": {"this_property": ["r²SCAN relaxation in a fixed cell for the elastic constants, 5 runs (8 atoms, 144 k-points): from 21 s (2 steps) to 36 s (4 steps) on 4 vCPUs, summing to 2.5 min.", "r²SCAN relaxation in a fixed cell for the elastic constants, 4 runs (8 atoms, 144 k-points): from 13 s to 18 s (both of those: 5 steps) on 16 vCPUs (AMD EPYC), summing to 63 s.", "Together these used 27 vCPU-minutes."]}}